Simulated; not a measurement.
{"formula": "C8H8Cl2CuNO2", "space_group": "P-1", "property": "electric field gradients and quadrupole couplings", "method": {"name": "r²SCAN+rVV10", "program": "dft", "known_error": "In our tests on 74 crystals, 83 quadrupole couplings of various elements lay typically 10% from the measured ones, and within 25% four times in five, though small ones can be far off."}, "notes": ["The gradients are for atoms at rest. Vzz is the tensor's principal value of largest size. A coupling is the size of eQVzz/h, for the isotope's tabulated quadrupole moment Q (Stone, IAEA, INDC(NDS)-0833, 2021). A site's number counts its element's sites in the structure's order.", "Our tests had no ²H, and no ¹⁴N in a molecule. Where water or a CH₃, NH₃ or NH₄ group turns, a measured coupling is an average, and can be far smaller.", "The remaining notes are on the crystal's structure and ground state.", "r²SCAN binds monovalent Cu in halides too weakly against divalent Cu and the metal, by 0.3 to 0.5 eV for each Cu atom in our tests against measurement. So it makes the real CuCl, CuBr and CuI unstable, and halides with less Cu too stable.", "r²SCAN+rVV10 puts Cu's and Ag's filled d levels too high, so such a compound's gap is typically 0.6 to 1.1 eV too narrow, and can close."], "caution": "Some of these results are doubtful; see the notes after them.", "structure": {"cell": {"a": 7.126, "b": 8.702, "c": 8.615, "alpha": 77.58, "beta": 73.32, "gamma": 70.23}, "sites": [["N", "2i", 0.0536, 0.306, 0.3152], ["H", "2i", 0.0152, 0.043, 0.8401], ["H", "2i", 0.0805, 0.4013, 0.35], ["H", "2i", 0.1596, 0.3982, 0.7491], ["H", "2i", 0.2106, 0.7528, 0.918], ["H", "2i", 0.224, 0.8976, 0.3419], ["H", "2i", 0.2654, 0.1377, 0.4349], ["H", "2i", 0.3416, 0.482, 0.995], ["H", "2i", 0.4378, 0.9436, 0.9242], ["Cu", "2i", 0.5017, 0.5351, 0.3117], ["C", "2i", 0.005, 0.0576, 0.2025], ["C", "2i", 0.081, 0.654, 0.781], ["C", "2i", 0.1038, 0.7813, 0.8413], ["C", "2i", 0.1389, 0.0226, 0.3045], ["C", "2i", 0.1619, 0.1512, 0.3589], ["C", "2i", 0.1973, 0.4817, 0.8041], ["C", "2i", 0.3245, 0.4118, 0.9126], ["C", "2i", 0.3987, 0.2313, 0.9487], ["O", "2i", 0.3548, 0.1364, 0.8868], ["O", "2i", 0.4844, 0.8186, 0.9453], ["Cl", "2i", 0.1805, 0.6259, 0.2806], ["Cl", "2i", 0.494, 0.7049, 0.5123]], "relaxed_in": "r²SCAN+rVV10", "starting_structure": "a measured one from the Crystallography Open Database"}, "values": {"sites": {"N": {"Vzz_1e21_V_per_m2": 2.21, "asymmetry": 0.76, "isotope": "14N", "quadrupole_coupling_size_MHz": 1.09, "highest_NQR_line_MHz": 1.03}, "H1": {"Vzz_1e21_V_per_m2": 2.78, "asymmetry": 0.03, "isotope": "2H", "quadrupole_coupling_size_MHz": 0.192, "highest_NQR_line_MHz": 0.145}, "H2": {"Vzz_1e21_V_per_m2": 2.83, "asymmetry": 0.18, "isotope": "2H", "quadrupole_coupling_size_MHz": 0.195, "highest_NQR_line_MHz": 0.155}, "H3": {"Vzz_1e21_V_per_m2": 2.7, "asymmetry": 0.09, "isotope": "2H", "quadrupole_coupling_size_MHz": 0.187, "highest_NQR_line_MHz": 0.144}, "H4": {"Vzz_1e21_V_per_m2": 2.78, "asymmetry": 0.09, "isotope": "2H", "quadrupole_coupling_size_MHz": 0.192, "highest_NQR_line_MHz": 0.148}, "H5": {"Vzz_1e21_V_per_m2": 2.77, "asymmetry": 0.04, "isotope": "2H", "quadrupole_coupling_size_MHz": 0.191, "highest_NQR_line_MHz": 0.145}, "H6": {"Vzz_1e21_V_per_m2": 2.72, "asymmetry": 0.07, "isotope": "2H", "quadrupole_coupling_size_MHz": 0.188, "highest_NQR_line_MHz": 0.144}, "H7": {"Vzz_1e21_V_per_m2": 2.75, "asymmetry": 0.09, "isotope": "2H", "quadrupole_coupling_size_MHz": 0.19, "highest_NQR_line_MHz": 0.147}, "H8": {"Vzz_1e21_V_per_m2": 2.2, "asymmetry": 0.17, "isotope": "2H", "quadrupole_coupling_size_MHz": 0.152, "highest_NQR_line_MHz": 0.121}, "Cu": {"Vzz_1e21_V_per_m2": -7.0, "asymmetry": 0.64, "Vzz_axis": "at 88° to its shortest bond (to C)", "isotope": "63Cu", "quadrupole_coupling_size_MHz": 37.2, "highest_NQR_line_MHz": 19.9}, "C1": {"Vzz_1e21_V_per_m2": 4.26, "asymmetry": 0.04}, "C2": {"Vzz_1e21_V_per_m2": -2.98, "asymmetry": 0.65}, "C3": {"Vzz_1e21_V_per_m2": 3.1, "asymmetry": 0.32}, "C4": {"Vzz_1e21_V_per_m2": 3.3, "asymmetry": 0.27}, "C5": {"Vzz_1e21_V_per_m2": -3.6, "asymmetry": 0.72}, "C6": {"Vzz_1e21_V_per_m2": 2.82, "asymmetry": 0.59}, "C7": {"Vzz_1e21_V_per_m2": 1.93, "asymmetry": 0.65}, "C8": {"Vzz_1e21_V_per_m2": 3.5, "asymmetry": 0.83}, "O1": {"Vzz_1e21_V_per_m2": -12.6, "asymmetry": 0.48, "isotope": "17O", "quadrupole_coupling_size_MHz": 7.81, "highest_NQR_line_MHz": 2.25}, "O2": {"Vzz_1e21_V_per_m2": 12.4, "asymmetry": 0.19, "isotope": "17O", "quadrupole_coupling_size_MHz": 7.7, "highest_NQR_line_MHz": 2.3}, "Cl1": {"Vzz_1e21_V_per_m2": 10.4, "asymmetry": 0.15, "isotope": "35Cl", "quadrupole_coupling_size_MHz": 20.5, "highest_NQR_line_MHz": 10.3}, "Cl2": {"Vzz_1e21_V_per_m2": -8.32, "asymmetry": 0.69, "isotope": "35Cl", "quadrupole_coupling_size_MHz": 16.4, "highest_NQR_line_MHz": 8.86}}}, "ground_state": {"method": "r²SCAN+rVV10", "program": "dft", "energy_above_hull_meV_per_atom": 184, "magnetic_order": "none"}, "notes_on_the_results": {"notes": ["By Löwdin's projections, Cu's d orbitals hold 9.62 electrons, and dxy + dx²−y² − (dxz + dyz)/2 − dz² is −0.28, with z along the axis of Vzz. These counts move charge from anions to cations, so they compare only between sites with like neighbours, and to about 0.03 electron. A positive imbalance makes Vzz more positive, but uneven p orbitals, which aren't counted, often outweigh it.", "Where the asymmetry is near 1, Vzz's sign and axis say little."]}, "run_times": {"this_property": ["r²SCAN+rVV10 single point with electric field gradients (44 atoms, 96 k-points): 36 s on 16 vCPUs (Intel Xeon).", "r²SCAN+rVV10 single point (44 atoms, 96 k-points): 31 s on 16 vCPUs (AMD EPYC).", "Together these used 18 vCPU-minutes."]}}